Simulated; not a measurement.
{"formula": "AuSe2", "space_group": "P2_1/m", "property": "relaxed structure and formation energy", "method": {"name": "r²SCAN", "program": "dft", "known_error": "On compounds other than oxides and halides in our tests, it missed measured formation enthalpies by 0.06 eV per atom and volumes by 1.6% on average. Its competing phases and elements may have used any of our builds. Put on one zero, their energies agreed within 0.13 meV per atom in nine of ten, but about one magnetic run in fifty ended in another state."}, "notes": ["A learned potential took the relaxation's first steps, and DFT finished it. No distortion of lower symmetry was looked for, except any that an order of spins or orbitals brings, so the crystal may be unstable against one.", "The values with spin–orbit coupling rest on a further run, with no atom moved. All the others leave it out.", "The hull is built from a list of measured and predicted phases of these elements, in the same method. Most of those were relaxed by a learned potential and then loosely by DFT, which in a few left the potential's cell as it was.", "In our tests the cohesive energies of 22 transition metals missed by 0.4 eV per atom on average, and a compound carries its elements' errors in proportion.", "The states at the Fermi level are averaged over about 0.1 eV.", "A label such as Au1 counts that element's sites, in the structure's order.", "The formation energy is relative to fcc Au and trigonal Se."], "values": {"formation_energy_eV_per_atom": -0.058, "energy_above_hull_meV_per_atom": 30, "cohesive_energy_eV_per_atom": 2.88, "band_gap_eV": 0.0, "states_at_fermi_level_per_eV_per_atom": 0.04, "unenhanced_sommerfeld_coefficient_mJ_per_K2_per_mol_of_atoms": 0.1, "density_g_per_cm3": 8.18, "volume_Å3_per_atom": 24.01, "magnetic_order": "none", "formation_energy_with_spin_orbit_eV_per_atom": -0.057, "band_gap_with_spin_orbit_eV": 0.0, "states_at_fermi_level_with_spin_orbit_per_eV_per_atom": 0.04, "dimensions_of_bonding": 3, "is_polar": false, "nearest_neighbours_Å": {"Se–Se": 2.43, "Au–Se": 2.48}, "neighbours": {"Au1": "4 Se (2 at 2.50 and 2 at 2.51 Å) [AuSe₄ square, angles 84 to 96°]", "Au2": "6 Se (2 at 2.48, 2 at 3.01 and 2 at 3.05 Å, the nearest two 173° apart)", "Se1": "3 Au (1 at 2.48 and 2 at 2.51 Å)", "Se2": "2 Se at 2.43 Å and 1 Au at 2.48 Å", "Se3": "1 Se at 2.43 Å and 3 Au (1 at 2.50, 1 at 3.01 and 1 at 3.05 Å)"}, "shortest_distances_of_other_pairs_Å": {"Au–Au": 3.91}, "lowest_mixture_of_other_formulas": [{"formula": "AuSe", "space_group": "C2/m", "share_of_atoms": 0.667, "formation_energy_eV_per_atom": -0.132, "structure_is_from": "the Materials Project"}, {"formula": "Se", "share_of_atoms": 0.333}], "energy_above_that_mixture_meV_per_atom": 30}, "structure": {"cell": {"a": 4.458, "b": 7.817, "c": 8.273, "beta": 92.15}, "sites": [["Au", "2a", 0, 0, 0], ["Au", "2e", 0.409, 0.25, 0.6476], ["Se", "2e", 0.3335, 0.25, 0.9436], ["Se", "2e", 0.4149, 0.25, 0.3482], ["Se", "4f", 0.081, 0.0074, 0.3003]], "relaxed_in": "r²SCAN", "before_relaxation": {"source": "a calculated one, made by putting other elements into a structure from the Materials Project or the Crystallography Open Database and relaxing it with the learned potential PET-OMat", "space_group": "P2_1/m", "cell": {"a": 4.519, "b": 7.932, "c": 8.336, "beta": 93.27}, "sites": [["Au", "2a", 0, 0, 0], ["Au", "2e", 0.3988, 0.25, 0.6546], ["Se", "2e", 0.3293, 0.25, 0.9488], ["Se", "2e", 0.4148, 0.25, 0.355], ["Se", "4f", 0.0845, 0.0053, 0.3014]]}}, "notes_on_the_results": {"notes": ["Through its 4 Se, Au1 shares edges with 2 Au, and corners with 4 Au (Au–Se–Au 102°). Through its 6 Se, Au2 shares edges with 4 Au, and corners with 2 Au (Au–Se–Au 102°).", "The strongest bonds, judged by their lengths, form a three-dimensional network, which would be layers without the Au–Se bonds of 3.05 Å or more.", "Another structure of this formula, one built by analogy with a form of AuTe₂, in space group Pma2, lies 4 meV per atom above the crystal, which counts as a tie, and has nearly the same volume.", "No lower state came from starting with parallel spins.", "It has no gap, as the valence and conduction bands overlap, by at least 0.26 eV.", "With spin–orbit coupling it has no gap, as the valence and conduction bands overlap by at least 0.25 eV. Without it there is none, as they overlap by at least 0.26 eV. The two overlaps come from different k-points, so a change in them needn't all be the coupling's."]}, "run_times": {"relaxation_and_ground_state": ["The learned potential PET-MAD, first guess at the structure, which DFT may not use (12 atoms): 19 s on 4 vCPUs (AMD EPYC).", "r²SCAN single point, 2 runs (12 atoms): 25 s (108 k-points, light settings) and 48 s (45 k-points, spin-polarised) on 4 vCPUs.", "r²SCAN single point, 2 runs (12 atoms, 108 k-points, spin-polarised, light settings): 9 to 12 s each on 16 vCPUs (AMD EPYC).", "r²SCAN relaxation, 3 runs (12 atoms): from 24 s (144 k-points, 6 steps) to 26 s (144 k-points, 7 steps) on 16 vCPUs (AMD EPYC), summing to 75 s.", "r²SCAN single point with band energies, 2 runs (12 atoms, 160 k-points): 12 s (bands at 10 k-points) and 18 s (bands at 218 k-points) on 16 vCPUs (AMD EPYC).", "r²SCAN single point with density of states (12 atoms, 72 k-points, 576-point k-mesh for the density of states): 21 s on 16 vCPUs (AMD EPYC).", "r²SCAN+SOC single point with density of states (12 atoms, 72 k-points, 576-point k-mesh for the density of states): 67 s on 16 vCPUs (AMD EPYC).", "r²SCAN+SOC single point with band energies (12 atoms, 72 k-points, bands at 13 k-points): 25 s on 16 vCPUs (AMD EPYC).", "Together these used 70 vCPU-minutes."]}}